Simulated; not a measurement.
{"formula": "Ba3In2P4", "space_group": "C2/c", "property": "point defect", "of": {"defect": "interstitial H"}, "method": {"name": "r²SCAN+rVV10 supercell at one k-point, searched from several starting structures in PBEsol, corrected for its size, and set against HSE06's band edges", "program": "VASP 6.6.1, with our DFT code for the band edges and the permittivity, and pydefect 0.10.1 for the correction", "known_error": "Hydrogen's levels were 0.07 eV from measured ones on average in eight semiconductors; formation energies were 0.5 eV off for Schottky and Frenkel pairs, nearly all in halides, and a like calculation of neutral oxygen vacancies was 0.8 eV off."}, "notes": ["Charges from +1 to −1 were calculated, in a supercell of 54 atoms whose images lie 10.9 Å apart. There, at one mean-value k-point, away from Γ, VASP relaxed twelve defect structures with PBEsol, and then, with r²SCAN+rVV10, the best at each charge that the defect held. A relaxation stops, often at its first step in the second functional, once it is predicted to gain under 4 meV more in the first or 8 meV in the second, and that gain is counted. One that runs out of steps may have up to 50 meV left. The size correction (after Kumagai and Oba) uses a static permittivity of 16 to 21 by axis.", "Only its likeliest places were calculated, so a lower one may have been missed. Only the nearest neighbours are listed, so longer bonds may be left out.", "The remaining notes are on the crystal's structure and ground state.", "The gap in r²SCAN+rVV10 is typically 20 to 30% too narrow, by our tests."], "caution": "The crystal's structure or ground state is in some doubt; see the notes after the results.", "values": {"host_band_gap_eV": 1.82, "stable_charges": [1, -1], "transition_levels": [{"charges": "+1/-1", "above_valence_band_eV": 0.71, "below_conduction_band_eV": 1.11}], "formation_energy_with_fermi_level_at_valence_band_top_eV": {"+1": 0.33, "0": 1.72, "-1": 1.75}, "formation_energy_with_fermi_level_in_mid_gap_eV": 0.84, "growth_for_these_energies": {"favours_the_defect": "most", "chemical_potentials_from_elements_at_0_K_eV": {"H": -0.71}, "in_equilibrium_with": ["H₂ gas at 1000 K and 1 bar"]}}, "structure": {"cell": {"a": 14.012, "b": 10.871, "c": 7.07, "beta": 90.14}, "sites": [["Ba", "4e", 0, 0.0989, 0.25], ["Ba", "8f", 0.1225, 0.3705, 0.5438], ["In", "8f", 0.2037, 0.1224, 0.9158], ["P", "8f", 0.1162, 0.3253, 0.027], ["P", "8f", 0.1581, 0.0854, 0.568]], "relaxed_in": "r²SCAN+rVV10", "starting_structure": "a calculated one from the Materials Project"}, "ground_state": {"method": "r²SCAN+rVV10", "program": "our DFT code", "energy_above_hull_meV_per_atom": 0, "magnetic_order": "none"}, "notes_on_the_results": {"notes": ["Aligned by the mean electrostatic potential, HSE06's valence-band top lies 0.22 eV below r²SCAN+rVV10's, and its conduction-band bottom 0.18 eV above r²SCAN+rVV10's, whose gap is 1.42 eV with the supercell's settings. Unless it is said below, a deep level stays put while those edges move, so its depth changes by that edge's shift.", "The level (+1/−1) takes more than one electron at once (negative U), and there the charge 0 lies 0.68 eV higher.", "At a charge of +1, it has 1 P at 1.44 Å. At a charge of −1, it has 4 Ba at 2.55 to 2.69 Å and 2 P at 3.07 Å.", "Not every starting structure settled in the search for a distortion that traps a hole at a charge of −1, so a lower state at a charge of 0 may have been missed. In r²SCAN+rVV10 the lowest state at a charge of −1 came from the proton's own structure, and lies 0.92 eV below the best from the other starting structures.", "H₂ is taken as no richer than at 1000 K and 1 bar, and all else is at 0 K. With the Fermi level less than 0.07 eV below the conduction-band bottom its energy is below zero, so it would form until it had pushed the Fermi level back.", "The remaining notes are on the crystal's structure and ground state.", "Learned potentials relaxed some other structures of this formula and put them higher, and DFT didn't calculate them, so one may still be lower."]}, "run_times": {"this_property": ["Our DFT code, r²SCAN single point (18 atoms, 24 k-points): 9 s on 4 vCPUs (AMD EPYC).", "Our DFT code, r²SCAN single point (18 atoms, 90 k-points): 9 s on 16 vCPUs (AMD EPYC).", "Our DFT code, r²SCAN single point with band energies, 3 runs (18 atoms, 24 k-points): from 9 s (bands at 15 k-points) to 17 s (bands at 58 k-points) on 16 vCPUs (AMD EPYC), summing to 36 s.", "Our DFT code, HSE06 single point with band energies (18 atoms, 30 k-points, bands at 3 k-points): 4.6 min on 32 vCPUs (AMD EPYC).", "Our DFT code, r²SCAN single point with band energies (18 atoms, 36 k-points, bands at 4 k-points): 23 s on 4 vCPUs (AMD EPYC).", "Our DFT code, r²SCAN DFPT Γ-point phonons, permittivity and Born charges with their ground state (18 atoms, 30 k-points, further k-points of its own for the field's response): 2.4 min on 16 vCPUs (AMD EPYC).", "pydefect, finite-size charge corrections, 16 runs: 2 to 4 s each on 4 vCPUs, summing to 35 s.", "Its runs, timed or not, include those on the perfect crystal, and any on an element, but not those behind its hull of competing phases."]}}